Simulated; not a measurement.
{"material": "amorphous Nb₀.₉B₀.₁O₂.₄ on 4H-SiC", "family": "amorphous insulators on GaN and silicon carbide", "design": {"channel": "4H-SiC", "host": "Nb", "guest": "B", "share": 0.1, "nitrogen": 0}, "what": "one periodic stack of amorphous Nb₀.₉B₀.₁O₂.₄ and 4H-SiC(0001), with two interfaces", "formula": "Nb25B3C120H24O79Si120", "method": "Quenched from the melt with the learned potential PET-MAD, and partly relaxed in r²SCAN with the channel's inner planes held. The barriers use this stack's line-up, HSE06 edges for the channel, and dielectric-dependent PBE0 edges for the vibrating glass. The channel is two mirrored halves, whose backs are capped with hydrogen and face each other across a gap.", "check_against_measurements": {"summary": "Barriers for holes were compared with 18 photoemission values from three groups, mostly of simple oxides on GaN. A change of insulator within one group's values was 0.63 eV off, against 1.03 eV for predicting no change, but among the metal oxides alone it was hardly better than predicting no change. Barriers for electrons failed the same check (1.6 eV off, no better than no change), and oxynitrides, the interface's own dipole and the other properties are unchecked.", "properties": {"barrier for holes": {"bar": "missed, with an error in a change of 0.63 eV, where 0.5 was allowed and predicting no change gives 1.03", "least_change_taken_as_resolved": "0.65 eV"}}, "failed": {"barrier for electrons": "an error in a change of 1.63 eV, against a bar of 0.50 and 1.60 for predicting no change"}}, "known_limit": "Against 12 measured cases on GaN and SiC, ten of this method's conduction edges were within about 0.8 eV, as often high as low. MgO's was about 3 eV too low, and that of an oxide of Al and Ti 1.5 eV too high. So a change in the barrier for electrons between insulators was no better than predicting none.", "caveats": ["By our own rule, a cell is partly crystallised if its cations' strongest Bragg peak is over half a perfect crystal's. Glassy ones have 0.15 to 0.4 of it, and some lie between.", "The hybrid's gaps of these glasses can miss those of real films by about 2 eV either way. Silica's is 9.9 eV against a measured 8.9 (Afanas'ev and Stesmans, 2000), and MgO's barriers on GaN are 2.3 eV for holes and 0.1 for electrons, against a measured 1.2 and 2.8 (Supardan and colleagues, 2019)."], "quench_ps": 13.8, "partly_crystallised": false, "strongest_bragg_peak_of_the_cations": 0.318, "barriers_ev": {"electrons": -0.175, "holes": 2.369}, "r2scan_gap_at_one_k_point_ev": 2.02, "largest_force_left_ev_angstrom": 0.644, "structure_from_learned_potential": {"lattice_angstrom": [[9.228, 5.328, 0.0], [-9.228, 5.328, 0.0], [0.0, 0.0, 52.454]], "sites_fractional": [["Si", 0.0061, 0.506, 0.5232], ["Si", 0.1732, 0.8353, 0.5222], ["Si", 0.0011, 0.004, 0.5218], ["Si", 0.1661, 0.3335, 0.5214], ["Si", 0.3312, 0.6635, 0.5196], ["Si", 0.3342, 0.1698, 0.5217], ["Si", 0.4978, 0.5029, 0.5225], ["Si", 0.6659, 0.8346, 0.523], ["Si", 0.5001, 0.003, 0.5224], ["Si", 0.6633, 0.3338, 0.5236], ["Si", 0.8365, 0.6729, 0.5246], ["Si", 0.8377, 0.1696, 0.5235], ["C", 0.1677, 0.6682, 0.509], ["C", 0.3357, 0.0034, 0.51], ["C", 0.168, 0.1682, 0.5097], ["C", 0.3329, 0.4985, 0.5092], ["C", 0.5003, 0.8354, 0.5108], ["C", 0.5009, 0.3377, 0.5105], ["C", 0.6685, 0.6692, 0.5114], ["C", 0.8311, 0.0001, 0.5106], ["C", 0.669, 0.1691, 0.5114], ["C", 0.8339, 0.5027, 0.5129], ["C", 0.0031, 0.8355, 0.5115], ["C", 0.0003, 0.3367, 0.5105], ["Si", 0.1663, 0.6666, 0.4739], ["Si", 0.3336, 0.0005, 0.4743], ["Si", 0.1669, 0.1668, 0.4742], ["Si", 0.333, 0.4991, 0.4738], ["Si", 0.5005, 0.8343, 0.4744], ["Si", 0.5002, 0.3343, 0.4746], ["Si", 0.6675, 0.6672, 0.4749], ["Si", 0.8324, 0.9998, 0.4747], ["Si", 0.6673, 0.1673, 0.475], ["Si", 0.8332, 0.5005, 0.4755], ["Si", 0.0003, 0.8333, 0.4749], ["Si", 0.9997, 0.334, 0.4746], ["C", 0.1667, 0.5, 0.4625], ["C", 0.3333, 0.8333, 0.4625], ["C", 0.1667, 1.0, 0.4625], ["C", 0.3333, 0.3333, 0.4625], ["C", 0.5, 0.6667, 0.4625], ["C", 0.5, 0.1667, 0.4625], ["C", 0.6667, 0.5, 0.4625], ["C", 0.8333, 0.8333, 0.4625], ["C", 0.6667, 1.0, 0.4625], ["C", 0.8333, 0.3333, 0.4625], ["C", 0.0, 0.6667, 0.4625], ["C", 0.0, 0.1667, 0.4625], ["Si", 0.1667, 0.5, 0.4264], ["Si", 0.3333, 0.8333, 0.4264], ["Si", 0.1667, 1.0, 0.4264], ["Si", 0.3333, 0.3333, 0.4264], ["Si", 0.5, 0.6667, 0.4264], ["Si", 0.5, 0.1667, 0.4264], ["Si", 0.6667, 0.5, 0.4264], ["Si", 0.8333, 0.8333, 0.4264], ["Si", 0.6667, 1.0, 0.4264], ["Si", 0.8333, 0.3333, 0.4264], ["Si", 0.0, 0.6667, 0.4264], ["Si", 0.0, 0.1667, 0.4264], ["C", 0.1667, 0.6667, 0.4144], ["C", 0.3333, 0.0, 0.4144], ["C", 0.1667, 0.1667, 0.4144], ["C", 0.3333, 0.5, 0.4144], ["C", 0.5, 0.8333, 0.4144], ["C", 0.5, 0.3333, 0.4144], ["C", 0.6667, 0.6667, 0.4144], ["C", 0.8333, 0.0, 0.4144], ["C", 0.6667, 0.1667, 0.4144], ["C", 0.8333, 0.5, 0.4144], ["C", 0.0, 0.8333, 0.4144], ["C", 0.0, 0.3333, 0.4144], ["Si", 0.1667, 0.6667, 0.3784], ["Si", 0.3333, 0.0, 0.3784], ["Si", 0.1667, 0.1667, 0.3784], ["Si", 0.3333, 0.5, 0.3784], ["Si", 0.5, 0.8333, 0.3784], ["Si", 0.5, 0.3333, 0.3784], ["Si", 0.6667, 0.6667, 0.3784], ["Si", 0.8333, 0.0, 0.3784], ["Si", 0.6667, 0.1667, 0.3784], ["Si", 0.8333, 0.5, 0.3784], ["Si", 0.0, 0.8333, 0.3784], ["Si", 0.0, 0.3333, 0.3784], ["C", 1.0, 0.5, 0.3665], ["C", 0.1667, 0.8333, 0.3665], ["C", 0.0, 0.0, 0.3665], ["C", 0.1667, 0.3333, 0.3665], ["C", 0.3333, 0.6667, 0.3665], ["C", 0.3333, 0.1667, 0.3665], ["C", 0.5, 0.5, 0.3665], ["C", 0.6667, 0.8333, 0.3665], ["C", 0.5, 1.0, 0.3665], ["C", 0.6667, 0.3333, 0.3665], ["C", 0.8333, 0.6667, 0.3665], ["C", 0.8333, 0.1667, 0.3665], ["Si", 1.0, 0.5, 0.3304], ["Si", 0.1667, 0.8333, 0.3304], ["Si", 0.0, 0.0, 0.3304], ["Si", 0.1667, 0.3333, 0.3304], ["Si", 0.3333, 0.6667, 0.3304], ["Si", 0.3333, 0.1667, 0.3304], ["Si", 0.5, 0.5, 0.3304], ["Si", 0.6667, 0.8333, 0.3304], ["Si", 0.5, 1.0, 0.3304], ["Si", 0.6667, 0.3333, 0.3304], ["Si", 0.8333, 0.6667, 0.3304], ["Si", 0.8333, 0.1667, 0.3304], ["C", 0.1667, 0.6667, 0.3184], ["C", 0.3333, 0.0, 0.3184], ["C", 0.1667, 0.1667, 0.3184], ["C", 0.3333, 0.5, 0.3184], ["C", 0.5, 0.8333, 0.3184], ["C", 0.5, 0.3333, 0.3184], ["C", 0.6667, 0.6667, 0.3184], ["C", 0.8333, 0.0, 0.3184], ["C", 0.6667, 0.1667, 0.3184], ["C", 0.8333, 0.5, 0.3184], ["C", 0.0, 0.8333, 0.3184], ["C", 0.0, 0.3333, 0.3184], ["H", 0.1667, 0.6667, 0.298], ["H", 0.3333, 0.0, 0.298], ["H", 0.1667, 0.1667, 0.298], ["H", 0.3333, 0.5, 0.298], ["H", 0.5, 0.8333, 0.298], ["H", 0.5, 0.3333, 0.298], ["H", 0.6667, 0.6667, 0.298], ["H", 0.8333, 0.0, 0.298], ["H", 0.6667, 0.1667, 0.298], ["H", 0.8333, 0.5, 0.298], ["H", 0.0, 0.8333, 0.298], ["H", 0.0, 0.3333, 0.298], ["Si", 0.9997, 0.502, 0.0], ["Si", 0.1666, 0.8394, 0.0004], ["Si", 0.9978, 0.0028, 0.0004], ["Si", 0.17, 0.3375, 0.0003], ["Si", 0.3326, 0.668, 0.9997], ["Si", 0.331, 0.1678, 0.0008], ["Si", 0.5008, 0.5016, 0.9996], ["Si", 0.6599, 0.8357, 0.9978], ["Si", 0.4964, 0.998, 0.9997], ["Si", 0.6613, 0.3327, 0.0011], ["Si", 0.833, 0.6697, 0.001], ["Si", 0.8344, 0.174, 0.9979], ["C", 0.166, 0.6697, 0.0113], ["C", 0.334, 0.0029, 0.0126], ["C", 0.1648, 0.1688, 0.0125], ["C", 0.3355, 0.5033, 0.012], ["C", 0.4968, 0.8335, 0.0123], ["C", 0.497, 0.3349, 0.0126], ["C", 0.6657, 0.6706, 0.0113], ["C", 0.8296, 0.0034, 0.0102], ["C", 0.6657, 0.1671, 0.011], ["C", 0.8318, 0.5009, 0.0121], ["C", 0.998, 0.8355, 0.0124], ["C", 0.0007, 0.3354, 0.0116], ["Si", 0.1669, 0.6673, 0.0477], ["Si", 0.3337, 0.0004, 0.0481], ["Si", 0.1663, 0.1671, 0.0481], ["Si", 0.3342, 0.5008, 0.0479], ["Si", 0.4995, 0.8331, 0.0478], ["Si", 0.4993, 0.3336, 0.0482], ["Si", 0.6662, 0.6677, 0.0476], ["Si", 0.8322, 0.0007, 0.0471], ["Si", 0.6667, 0.1663, 0.0476], ["Si", 0.8332, 0.5002, 0.0481], ["Si", 0.9996, 0.8337, 0.0482], ["Si", 0.9999, 0.3331, 0.0477], ["C", 0.1667, 0.5, 0.0599], ["C", 0.3333, 0.8333, 0.0599], ["C", 0.1667, 1.0, 0.0599], ["C", 0.3333, 0.3333, 0.0599], ["C", 0.5, 0.6667, 0.0599], ["C", 0.5, 0.1667, 0.0599], ["C", 0.6667, 0.5, 0.0599], ["C", 0.8333, 0.8333, 0.0599], ["C", 0.6667, 1.0, 0.0599], ["C", 0.8333, 0.3333, 0.0599], ["C", 0.0, 0.6667, 0.0599], ["C", 0.0, 0.1667, 0.0599], ["Si", 0.1667, 0.5, 0.096], ["Si", 0.3333, 0.8333, 0.096], ["Si", 0.1667, 1.0, 0.096], ["Si", 0.3333, 0.3333, 0.096], ["Si", 0.5, 0.6667, 0.096], ["Si", 0.5, 0.1667, 0.096], ["Si", 0.6667, 0.5, 0.096], ["Si", 0.8333, 0.8333, 0.096], ["Si", 0.6667, 1.0, 0.096], ["Si", 0.8333, 0.3333, 0.096], ["Si", 0.0, 0.6667, 0.096], ["Si", 0.0, 0.1667, 0.096], ["C", 0.1667, 0.6667, 0.108], ["C", 0.3333, 0.0, 0.108], ["C", 0.1667, 0.1667, 0.108], ["C", 0.3333, 0.5, 0.108], ["C", 0.5, 0.8333, 0.108], ["C", 0.5, 0.3333, 0.108], ["C", 0.6667, 0.6667, 0.108], ["C", 0.8333, 0.0, 0.108], ["C", 0.6667, 0.1667, 0.108], ["C", 0.8333, 0.5, 0.108], ["C", 0.0, 0.8333, 0.108], ["C", 0.0, 0.3333, 0.108], ["Si", 0.1667, 0.6667, 0.144], ["Si", 0.3333, 0.0, 0.144], ["Si", 0.1667, 0.1667, 0.144], ["Si", 0.3333, 0.5, 0.144], ["Si", 0.5, 0.8333, 0.144], ["Si", 0.5, 0.3333, 0.144], ["Si", 0.6667, 0.6667, 0.144], ["Si", 0.8333, 0.0, 0.144], ["Si", 0.6667, 0.1667, 0.144], ["Si", 0.8333, 0.5, 0.144], ["Si", 0.0, 0.8333, 0.144], ["Si", 0.0, 0.3333, 0.144], ["C", 1.0, 0.5, 0.1559], ["C", 0.1667, 0.8333, 0.1559], ["C", 0.0, 0.0, 0.1559], ["C", 0.1667, 0.3333, 0.1559], ["C", 0.3333, 0.6667, 0.1559], ["C", 0.3333, 0.1667, 0.1559], ["C", 0.5, 0.5, 0.1559], ["C", 0.6667, 0.8333, 0.1559], ["C", 0.5, 1.0, 0.1559], ["C", 0.6667, 0.3333, 0.1559], ["C", 0.8333, 0.6667, 0.1559], ["C", 0.8333, 0.1667, 0.1559], ["Si", 1.0, 0.5, 0.192], ["Si", 0.1667, 0.8333, 0.192], ["Si", 0.0, 0.0, 0.192], ["Si", 0.1667, 0.3333, 0.192], ["Si", 0.3333, 0.6667, 0.192], ["Si", 0.3333, 0.1667, 0.192], ["Si", 0.5, 0.5, 0.192], ["Si", 0.6667, 0.8333, 0.192], ["Si", 0.5, 1.0, 0.192], ["Si", 0.6667, 0.3333, 0.192], ["Si", 0.8333, 0.6667, 0.192], ["Si", 0.8333, 0.1667, 0.192], ["C", 0.1667, 0.6667, 0.204], ["C", 0.3333, 0.0, 0.204], ["C", 0.1667, 0.1667, 0.204], ["C", 0.3333, 0.5, 0.204], ["C", 0.5, 0.8333, 0.204], ["C", 0.5, 0.3333, 0.204], ["C", 0.6667, 0.6667, 0.204], ["C", 0.8333, 0.0, 0.204], ["C", 0.6667, 0.1667, 0.204], ["C", 0.8333, 0.5, 0.204], ["C", 0.0, 0.8333, 0.204], ["C", 0.0, 0.3333, 0.204], ["H", 0.1667, 0.6667, 0.2244], ["H", 0.3333, 0.0, 0.2244], ["H", 0.1667, 0.1667, 0.2244], ["H", 0.3333, 0.5, 0.2244], ["H", 0.5, 0.8333, 0.2244], ["H", 0.5, 0.3333, 0.2244], ["H", 0.6667, 0.6667, 0.2244], ["H", 0.8333, 0.0, 0.2244], ["H", 0.6667, 0.1667, 0.2244], ["H", 0.8333, 0.5, 0.2244], ["H", 0.0, 0.8333, 0.2244], ["H", 0.0, 0.3333, 0.2244], ["O", 0.3472, 0.3939, 0.9183], ["Nb", 0.1263, 0.3827, 0.6984], ["Nb", 0.6833, 0.0875, 0.8892], ["Nb", 0.7539, 0.3431, 0.6271], ["O", 0.0758, 0.9546, 0.6398], ["Nb", 0.114, 0.5811, 0.813], ["O", 0.1909, 0.3574, 0.9692], ["O", 0.3062, 0.5069, 0.6387], ["O", 0.5694, 0.9244, 0.8636], ["O", 0.4997, 0.5745, 0.6651], ["O", 0.6247, 0.2165, 0.6021], ["O", 0.2262, 0.3018, 0.7043], ["O", 0.3789, 0.2962, 0.6335], ["O", 0.8591, 0.1719, 0.5543], ["O", 0.95, 0.4511, 0.626], ["O", 0.7015, 0.6038, 0.8705], ["O", 0.157, 0.3224, 0.5523], ["O", 0.1648, 0.5209, 0.5966], ["O", 0.0155, 0.769, 0.8805], ["Nb", 0.214, 0.8971, 0.9003], ["O", 0.3296, 0.0888, 0.5998], ["O", 0.5131, 0.4985, 0.9679], ["O", 0.6354, 0.554, 0.9196], ["O", 0.8553, 0.9554, 0.6505], ["Nb", 0.6866, 0.5035, 0.9498], ["O", 0.9989, 0.0219, 0.5521], ["Nb", 0.4842, 0.1533, 0.5747], ["Nb", 0.5248, 0.5203, 0.8884], ["O", 0.5457, 0.5986, 0.6043], ["O", 0.8076, 0.439, 0.9314], ["O", 0.9942, 0.4916, 0.9691], ["O", 0.1169, 0.459, 0.9267], ["Nb", 0.0999, 0.3827, 0.6239], ["O", 0.9358, 0.2286, 0.6039], ["O", 0.843, 0.693, 0.5562], ["O", 0.0858, 0.2011, 0.6418], ["Nb", 0.1621, 0.0137, 0.9488], ["Nb", 0.2299, 0.1982, 0.8977], ["O", 0.635, 0.8352, 0.9673], ["O", 0.2637, 0.7776, 0.8769], ["O", 0.7774, 0.5075, 0.5988], ["Nb", 0.1902, 0.1214, 0.6183], ["O", 0.8225, 0.6594, 0.969], ["Nb", 0.2923, 0.4938, 0.9417], ["Nb", 0.9908, 0.3378, 0.8718], ["O", 0.8491, 0.7785, 0.6216], ["O", 0.0402, 0.3699, 0.6614], ["Nb", 0.8899, 0.6095, 0.8634], ["O", 0.6667, 0.4433, 0.6434], ["Nb", 0.9174, 0.3556, 0.9407], ["O", 0.647, 0.3368, 0.9701], ["O", 0.1256, 0.2767, 0.8803], ["O", 0.8947, 0.4175, 0.8035], ["Nb", 0.1923, 0.677, 0.5765], ["Nb", 0.5145, 0.484, 0.6352], ["Nb", 0.8852, 0.6933, 0.5922], ["O", 0.0879, 0.4479, 0.8439], ["Nb", 0.4927, 0.8526, 0.9424], ["O", 0.0063, 0.6536, 0.8336], ["Nb", 0.1943, 0.5671, 0.7599], ["O", 0.8286, 0.1804, 0.8597], ["O", 0.3348, 0.6616, 0.9681], ["O", 0.0948, 0.4569, 0.7295], ["O", 0.2076, 0.0415, 0.8777], ["O", 0.2827, 0.5606, 0.6828], ["O", 0.7309, 0.4306, 0.8366], ["O", 0.0093, 0.0067, 0.9695], ["O", 0.3468, 0.1714, 0.5527], ["O", 0.1718, 0.4695, 0.7917], ["O", 0.0367, 0.5345, 0.5539], ["B", 0.9266, 0.8961, 0.6378], ["O", 0.9307, 0.1767, 0.6944], ["O", 0.4307, 0.3367, 0.8779], ["O", 0.7562, 0.1976, 0.6493], ["O", 0.0295, 0.029, 0.5966], ["O", 0.3277, 0.6477, 0.5507], ["O", 0.496, 0.014, 0.5544], ["O", 0.5724, 0.1593, 0.8904], ["O", 0.1658, 0.8644, 0.9701], ["O", 0.4415, 0.6657, 0.9259], ["O", 0.4883, 0.9806, 0.9688], ["O", 0.9252, 0.4775, 0.8802], ["O", 0.4877, 0.5222, 0.5535], ["Nb", 0.4925, 0.6733, 0.5753], ["Nb", 0.3953, 0.7558, 0.8587], ["O", 0.6425, 0.8178, 0.5552], ["O", 0.0711, 0.7274, 0.597], ["O", 0.0972, 0.1215, 0.924], ["O", 0.64, 0.9637, 0.9184], ["Nb", 0.019, 0.178, 0.5754], ["B", 0.3581, 0.5517, 0.6632], ["B", 0.8061, 0.4204, 0.8192], ["O", 0.868, 0.2412, 0.9079], ["O", 0.4246, 0.6073, 0.8717], ["O", 0.1957, 0.2929, 0.5999], ["O", 0.634, 0.3137, 0.5545], ["Nb", 0.9025, 0.1507, 0.6605], ["O", 0.3111, 0.0876, 0.9204], ["O", 0.0772, 0.8446, 0.9253], ["O", 0.3107, 0.7155, 0.8263], ["O", 0.1971, 0.8256, 0.5526], ["O", 0.3161, 0.1588, 0.9698], ["O", 0.3728, 0.6745, 0.753], ["O", 0.3485, 0.8637, 0.9229], ["O", 0.397, 0.764, 0.5905], ["O", 0.1295, 0.6751, 0.7814], ["O", 0.8444, 0.204, 0.9662]]}, "structure_after_r2scan": {"lattice_angstrom": [[9.228, 5.328, 0.0], [-9.228, 5.328, 0.0], [0.0, 0.0, 52.454]], "sites_fractional": [["Si", 0.0053, 0.5035, 0.5231], ["Si", 0.1723, 0.8331, 0.5224], ["Si", 0.0003, 0.0019, 0.5216], ["Si", 0.1652, 0.3313, 0.5214], ["Si", 0.3303, 0.6614, 0.5196], ["Si", 0.3333, 0.1678, 0.5216], ["Si", 0.4969, 0.501, 0.5223], ["Si", 0.6647, 0.8322, 0.523], ["Si", 0.4992, 0.0009, 0.5222], ["Si", 0.6623, 0.3315, 0.5236], ["Si", 0.8354, 0.6705, 0.5244], ["Si", 0.8367, 0.1675, 0.5233], ["C", 0.1669, 0.6665, 0.5092], ["C", 0.3346, 0.0013, 0.5101], ["C", 0.1673, 0.1665, 0.5096], ["C", 0.3318, 0.4966, 0.5091], ["C", 0.4993, 0.8334, 0.5109], ["C", 0.5001, 0.3361, 0.5105], ["C", 0.6678, 0.6674, 0.5114], ["C", 0.8302, 0.998, 0.5107], ["C", 0.6683, 0.1673, 0.5114], ["C", 0.8332, 0.5005, 0.5129], ["C", 0.0026, 0.8337, 0.5115], ["C", 0.9997, 0.3349, 0.5105], ["Si", 0.1663, 0.6663, 0.4739], ["Si", 0.3333, 0.0, 0.4743], ["Si", 0.167, 0.1666, 0.4741], ["Si", 0.3327, 0.4985, 0.4738], ["Si", 0.5003, 0.834, 0.4744], ["Si", 0.5001, 0.3341, 0.4746], ["Si", 0.6673, 0.6669, 0.4749], ["Si", 0.8321, 0.9993, 0.4746], ["Si", 0.6672, 0.1669, 0.4749], ["Si", 0.8331, 0.4999, 0.4754], ["Si", 0.0004, 0.8331, 0.4749], ["Si", 0.9997, 0.3338, 0.4746], ["C", 0.1667, 0.5, 0.4625], ["C", 0.3333, 0.8333, 0.4625], ["C", 0.1667, 1.0, 0.4625], ["C", 0.3333, 0.3333, 0.4625], ["C", 0.5, 0.6667, 0.4625], ["C", 0.5, 0.1667, 0.4625], ["C", 0.6667, 0.5, 0.4625], ["C", 0.8333, 0.8333, 0.4625], ["C", 0.6667, 1.0, 0.4625], ["C", 0.8333, 0.3333, 0.4625], ["C", 0.0, 0.6667, 0.4625], ["C", 0.0, 0.1667, 0.4625], ["Si", 0.1667, 0.5, 0.4264], ["Si", 0.3333, 0.8333, 0.4264], ["Si", 0.1667, 1.0, 0.4264], ["Si", 0.3333, 0.3333, 0.4264], ["Si", 0.5, 0.6667, 0.4264], ["Si", 0.5, 0.1667, 0.4264], ["Si", 0.6667, 0.5, 0.4264], ["Si", 0.8333, 0.8333, 0.4264], ["Si", 0.6667, 1.0, 0.4264], ["Si", 0.8333, 0.3333, 0.4264], ["Si", 0.0, 0.6667, 0.4264], ["Si", 0.0, 0.1667, 0.4264], ["C", 0.1667, 0.6667, 0.4144], ["C", 0.3333, 0.0, 0.4144], ["C", 0.1667, 0.1667, 0.4144], ["C", 0.3333, 0.5, 0.4144], ["C", 0.5, 0.8333, 0.4144], ["C", 0.5, 0.3333, 0.4144], ["C", 0.6667, 0.6667, 0.4144], ["C", 0.8333, 0.0, 0.4144], ["C", 0.6667, 0.1667, 0.4144], ["C", 0.8333, 0.5, 0.4144], ["C", 0.0, 0.8333, 0.4144], ["C", 0.0, 0.3333, 0.4144], ["Si", 0.1667, 0.6667, 0.3784], ["Si", 0.3333, 0.0, 0.3784], ["Si", 0.1667, 0.1667, 0.3784], ["Si", 0.3333, 0.5, 0.3784], ["Si", 0.5, 0.8333, 0.3784], ["Si", 0.5, 0.3333, 0.3784], ["Si", 0.6667, 0.6667, 0.3784], ["Si", 0.8333, 0.0, 0.3784], ["Si", 0.6667, 0.1667, 0.3784], ["Si", 0.8333, 0.5, 0.3784], ["Si", 0.0, 0.8333, 0.3784], ["Si", 0.0, 0.3333, 0.3784], ["C", 1.0, 0.5, 0.3665], ["C", 0.1667, 0.8333, 0.3665], ["C", 0.0, 0.0, 0.3665], ["C", 0.1667, 0.3333, 0.3665], ["C", 0.3333, 0.6667, 0.3665], ["C", 0.3333, 0.1667, 0.3665], ["C", 0.5, 0.5, 0.3665], ["C", 0.6667, 0.8333, 0.3665], ["C", 0.5, 1.0, 0.3665], ["C", 0.6667, 0.3333, 0.3665], ["C", 0.8333, 0.6667, 0.3665], ["C", 0.8333, 0.1667, 0.3665], ["Si", 1.0, 0.5, 0.3304], ["Si", 0.1667, 0.8333, 0.3304], ["Si", 0.0, 0.0, 0.3304], ["Si", 0.1667, 0.3333, 0.3304], ["Si", 0.3333, 0.6667, 0.3304], ["Si", 0.3333, 0.1667, 0.3304], ["Si", 0.5, 0.5, 0.3304], ["Si", 0.6667, 0.8333, 0.3304], ["Si", 0.5, 1.0, 0.3304], ["Si", 0.6667, 0.3333, 0.3304], ["Si", 0.8333, 0.6667, 0.3304], ["Si", 0.8333, 0.1667, 0.3304], ["C", 0.1667, 0.6667, 0.3184], ["C", 0.3333, 0.0, 0.3184], ["C", 0.1667, 0.1667, 0.3184], ["C", 0.3333, 0.5, 0.3184], ["C", 0.5, 0.8333, 0.3184], ["C", 0.5, 0.3333, 0.3184], ["C", 0.6667, 0.6667, 0.3184], ["C", 0.8333, 0.0, 0.3184], ["C", 0.6667, 0.1667, 0.3184], ["C", 0.8333, 0.5, 0.3184], ["C", 0.0, 0.8333, 0.3184], ["C", 0.0, 0.3333, 0.3184], ["H", 0.1667, 0.6667, 0.298], ["H", 0.3333, 0.0, 0.298], ["H", 0.1667, 0.1667, 0.298], ["H", 0.3333, 0.5, 0.298], ["H", 0.5, 0.8333, 0.298], ["H", 0.5, 0.3333, 0.298], ["H", 0.6667, 0.6667, 0.298], ["H", 0.8333, 0.0, 0.298], ["H", 0.6667, 0.1667, 0.298], ["H", 0.8333, 0.5, 0.298], ["H", 0.0, 0.8333, 0.298], ["H", 0.0, 0.3333, 0.298], ["Si", 0.9966, 0.498, 1.0], ["Si", 0.1658, 0.8347, 0.0009], ["Si", 0.9986, 0.999, 0.0003], ["Si", 0.1641, 0.335, 0.9998], ["Si", 0.3329, 0.6657, 0.9997], ["Si", 0.3297, 0.1645, 0.0006], ["Si", 0.4943, 0.4976, 0.0003], ["Si", 0.6616, 0.8326, 0.9992], ["Si", 0.4971, 0.9963, 0.0002], ["Si", 0.6629, 0.3329, 0.0007], ["Si", 0.833, 0.6666, 0.0007], ["Si", 0.8365, 0.1692, 0.9986], ["C", 0.1649, 0.6658, 0.0111], ["C", 0.3335, 0.0004, 0.0125], ["C", 0.1644, 0.1679, 0.0119], ["C", 0.3304, 0.4993, 0.0123], ["C", 0.4973, 0.8316, 0.0126], ["C", 0.4968, 0.3319, 0.0119], ["C", 0.6643, 0.666, 0.0111], ["C", 0.8313, 0.9999, 0.0108], ["C", 0.6665, 0.1662, 0.0106], ["C", 0.8309, 0.4989, 0.0124], ["C", 0.9978, 0.8326, 0.0125], ["C", 0.9987, 0.3336, 0.0121], ["Si", 0.1665, 0.6663, 0.0477], ["Si", 0.3335, 1.0, 0.0482], ["Si", 0.1661, 0.1672, 0.0479], ["Si", 0.3326, 0.4998, 0.048], ["Si", 0.4992, 0.8327, 0.0481], ["Si", 0.4992, 0.3329, 0.048], ["Si", 0.6661, 0.6667, 0.0476], ["Si", 0.8329, 0.0001, 0.0474], ["Si", 0.667, 0.1664, 0.0475], ["Si", 0.8331, 0.4997, 0.0482], ["Si", 0.9994, 0.8331, 0.0482], ["Si", 0.9997, 0.3331, 0.0479], ["C", 0.1667, 0.5, 0.0599], ["C", 0.3333, 0.8333, 0.0599], ["C", 0.1667, 1.0, 0.0599], ["C", 0.3333, 0.3333, 0.0599], ["C", 0.5, 0.6667, 0.0599], ["C", 0.5, 0.1667, 0.0599], ["C", 0.6667, 0.5, 0.0599], ["C", 0.8333, 0.8333, 0.0599], ["C", 0.6667, 1.0, 0.0599], ["C", 0.8333, 0.3333, 0.0599], ["C", 0.0, 0.6667, 0.0599], ["C", 0.0, 0.1667, 0.0599], ["Si", 0.1667, 0.5, 0.096], ["Si", 0.3333, 0.8333, 0.096], ["Si", 0.1667, 1.0, 0.096], ["Si", 0.3333, 0.3333, 0.096], ["Si", 0.5, 0.6667, 0.096], ["Si", 0.5, 0.1667, 0.096], ["Si", 0.6667, 0.5, 0.096], ["Si", 0.8333, 0.8333, 0.096], ["Si", 0.6667, 1.0, 0.096], ["Si", 0.8333, 0.3333, 0.096], ["Si", 0.0, 0.6667, 0.096], ["Si", 0.0, 0.1667, 0.096], ["C", 0.1667, 0.6667, 0.108], ["C", 0.3333, 0.0, 0.108], ["C", 0.1667, 0.1667, 0.108], ["C", 0.3333, 0.5, 0.108], ["C", 0.5, 0.8333, 0.108], ["C", 0.5, 0.3333, 0.108], ["C", 0.6667, 0.6667, 0.108], ["C", 0.8333, 0.0, 0.108], ["C", 0.6667, 0.1667, 0.108], ["C", 0.8333, 0.5, 0.108], ["C", 0.0, 0.8333, 0.108], ["C", 0.0, 0.3333, 0.108], ["Si", 0.1667, 0.6667, 0.144], ["Si", 0.3333, 0.0, 0.144], ["Si", 0.1667, 0.1667, 0.144], ["Si", 0.3333, 0.5, 0.144], ["Si", 0.5, 0.8333, 0.144], ["Si", 0.5, 0.3333, 0.144], ["Si", 0.6667, 0.6667, 0.144], ["Si", 0.8333, 0.0, 0.144], ["Si", 0.6667, 0.1667, 0.144], ["Si", 0.8333, 0.5, 0.144], ["Si", 0.0, 0.8333, 0.144], ["Si", 0.0, 0.3333, 0.144], ["C", 1.0, 0.5, 0.1559], ["C", 0.1667, 0.8333, 0.1559], ["C", 0.0, 0.0, 0.1559], ["C", 0.1667, 0.3333, 0.1559], ["C", 0.3333, 0.6667, 0.1559], ["C", 0.3333, 0.1667, 0.1559], ["C", 0.5, 0.5, 0.1559], ["C", 0.6667, 0.8333, 0.1559], ["C", 0.5, 1.0, 0.1559], ["C", 0.6667, 0.3333, 0.1559], ["C", 0.8333, 0.6667, 0.1559], ["C", 0.8333, 0.1667, 0.1559], ["Si", 1.0, 0.5, 0.192], ["Si", 0.1667, 0.8333, 0.192], ["Si", 0.0, 0.0, 0.192], ["Si", 0.1667, 0.3333, 0.192], ["Si", 0.3333, 0.6667, 0.192], ["Si", 0.3333, 0.1667, 0.192], ["Si", 0.5, 0.5, 0.192], ["Si", 0.6667, 0.8333, 0.192], ["Si", 0.5, 1.0, 0.192], ["Si", 0.6667, 0.3333, 0.192], ["Si", 0.8333, 0.6667, 0.192], ["Si", 0.8333, 0.1667, 0.192], ["C", 0.1667, 0.6667, 0.204], ["C", 0.3333, 0.0, 0.204], ["C", 0.1667, 0.1667, 0.204], ["C", 0.3333, 0.5, 0.204], ["C", 0.5, 0.8333, 0.204], ["C", 0.5, 0.3333, 0.204], ["C", 0.6667, 0.6667, 0.204], ["C", 0.8333, 0.0, 0.204], ["C", 0.6667, 0.1667, 0.204], ["C", 0.8333, 0.5, 0.204], ["C", 0.0, 0.8333, 0.204], ["C", 0.0, 0.3333, 0.204], ["H", 0.1667, 0.6667, 0.2244], ["H", 0.3333, 0.0, 0.2244], ["H", 0.1667, 0.1667, 0.2244], ["H", 0.3333, 0.5, 0.2244], ["H", 0.5, 0.8333, 0.2244], ["H", 0.5, 0.3333, 0.2244], ["H", 0.6667, 0.6667, 0.2244], ["H", 0.8333, 0.0, 0.2244], ["H", 0.6667, 0.1667, 0.2244], ["H", 0.8333, 0.5, 0.2244], ["H", 0.0, 0.8333, 0.2244], ["H", 0.0, 0.3333, 0.2244], ["O", 0.3817, 0.3783, 0.9189], ["Nb", 0.1252, 0.3592, 0.6977], ["Nb", 0.719, 0.0793, 0.8924], ["Nb", 0.7484, 0.3326, 0.6272], ["O", 0.0697, 0.9447, 0.639], ["Nb", 0.1679, 0.5566, 0.814], ["O", 0.1612, 0.3513, 0.9682], ["O", 0.3019, 0.4945, 0.639], ["O", 0.5911, 0.9098, 0.8682], ["O", 0.4976, 0.5658, 0.6651], ["O", 0.6211, 0.2075, 0.602], ["O", 0.2248, 0.2753, 0.6989], ["O", 0.3716, 0.2869, 0.6338], ["O", 0.857, 0.1685, 0.5542], ["O", 0.9452, 0.4442, 0.6265], ["O", 0.7349, 0.5586, 0.8716], ["O", 0.1559, 0.319, 0.5525], ["O", 0.1636, 0.5155, 0.597], ["O", 0.0395, 0.7372, 0.8796], ["Nb", 0.2212, 0.8647, 0.9017], ["O", 0.3258, 0.0838, 0.5994], ["O", 0.4729, 0.4855, 0.9692], ["O", 0.6697, 0.5226, 0.9225], ["O", 0.8493, 0.944, 0.6502], ["Nb", 0.7783, 0.4969, 0.9472], ["O", 0.9985, 0.019, 0.552], ["Nb", 0.4823, 0.1497, 0.5741], ["Nb", 0.5649, 0.4898, 0.8903], ["O", 0.5381, 0.5883, 0.6042], ["O", 0.8711, 0.423, 0.927], ["O", 0.9793, 0.4872, 0.9686], ["O", 0.1625, 0.4531, 0.9264], ["Nb", 0.0937, 0.375, 0.6239], ["O", 0.9325, 0.2247, 0.6038], ["O", 0.8412, 0.6873, 0.5559], ["O", 0.0769, 0.1899, 0.6413], ["Nb", 0.1645, 0.0008, 0.9491], ["Nb", 0.2688, 0.1776, 0.8985], ["O", 0.6427, 0.833, 0.9685], ["O", 0.2867, 0.7427, 0.8797], ["O", 0.7737, 0.4977, 0.5985], ["Nb", 0.1849, 0.113, 0.6179], ["O", 0.8376, 0.6571, 0.9691], ["Nb", 0.3455, 0.4888, 0.9433], ["Nb", 0.0276, 0.3066, 0.872], ["O", 0.8424, 0.7685, 0.6211], ["O", 0.0333, 0.3573, 0.6615], ["Nb", 0.9252, 0.5752, 0.8619], ["O", 0.6594, 0.4305, 0.6431], ["Nb", 0.9806, 0.3391, 0.9423], ["O", 0.6618, 0.3459, 0.9689], ["O", 0.1696, 0.2579, 0.8799], ["O", 0.9468, 0.4064, 0.7998], ["Nb", 0.189, 0.6717, 0.5764], ["Nb", 0.5085, 0.4744, 0.6349], ["Nb", 0.8802, 0.6832, 0.5917], ["O", 0.1119, 0.4048, 0.8424], ["Nb", 0.4998, 0.8445, 0.9454], ["O", 0.0576, 0.626, 0.8336], ["Nb", 0.2332, 0.5262, 0.7609], ["O", 0.8628, 0.1445, 0.8625], ["O", 0.3431, 0.6624, 0.9683], ["O", 0.1151, 0.4239, 0.7315], ["O", 0.2306, 0.0145, 0.8785], ["O", 0.2783, 0.5436, 0.6835], ["O", 0.7815, 0.4178, 0.8329], ["O", 0.0123, 0.9975, 0.9692], ["O", 0.3442, 0.1674, 0.5527], ["O", 0.2164, 0.4353, 0.793], ["O", 0.0357, 0.5297, 0.554], ["B", 0.9208, 0.8865, 0.637], ["O", 0.9268, 0.1604, 0.6941], ["O", 0.4626, 0.3066, 0.8792], ["O", 0.7503, 0.1873, 0.6491], ["O", 0.0221, 0.0227, 0.5965], ["O", 0.3255, 0.6431, 0.5508], ["O", 0.4952, 0.0103, 0.5542], ["O", 0.635, 0.1791, 0.8922], ["O", 0.1672, 0.8533, 0.9702], ["O", 0.4693, 0.6604, 0.9276], ["O", 0.4927, 0.979, 0.9691], ["O", 0.9636, 0.4489, 0.8789], ["O", 0.4863, 0.5194, 0.5534], ["Nb", 0.4895, 0.6689, 0.5749], ["Nb", 0.4302, 0.7328, 0.8634], ["O", 0.6402, 0.815, 0.5553], ["O", 0.0667, 0.7195, 0.5973], ["O", 0.1221, 0.1146, 0.9235], ["O", 0.6481, 0.9584, 0.9217], ["Nb", 0.0157, 0.1731, 0.5747], ["B", 0.3546, 0.5391, 0.6636], ["B", 0.858, 0.408, 0.8155], ["O", 0.9122, 0.22, 0.9105], ["O", 0.4765, 0.5923, 0.8757], ["O", 0.1911, 0.2843, 0.5997], ["O", 0.6325, 0.3099, 0.5545], ["Nb", 0.8951, 0.1377, 0.6602], ["O", 0.325, 0.0603, 0.922], ["O", 0.0775, 0.8268, 0.9247], ["O", 0.3557, 0.6831, 0.8301], ["O", 0.1951, 0.8209, 0.5529], ["O", 0.3148, 0.1511, 0.9694], ["O", 0.4106, 0.6167, 0.7521], ["O", 0.346, 0.834, 0.9251], ["O", 0.3935, 0.7594, 0.5904], ["O", 0.1952, 0.6534, 0.7821], ["O", 0.8609, 0.1918, 0.9672]]}, "definitions": "The barrier for holes is the channel's valence edge less the insulator's, and that for electrons is the insulator's conduction edge less the channel's. By our own rule, the glass's valence edge passes over one filled level for every 20 anions, which in oxides usually puts it 0.2 to 0.7 eV under the highest, and with nitrogen can put it further. Its conduction edge passes over up to as many empty levels that are spread over fewer than ten atoms.", "run_times": ["r²SCAN and HSE06 on the channel's crystal (8 atoms): 8 s on 16 vCPUs (Intel Xeon).", "melt, quench and vibrations of the glass with PET-MAD, 6 runs (102 atoms): 2,247 to 5,126 s each on 4 vCPUs (AMD EPYC).", "r²SCAN relaxation of the glass in the DFT code, 6 runs (102 atoms): 232 to 1,225 s each on 16 vCPUs (AMD EPYC, Intel Xeon).", "levels of the glass in the DFT code, once with HSE06 and twice with dielectric-dependent PBE0, 6 runs (102 atoms): 323 to 608 s each on 16 vCPUs (AMD EPYC, Intel Xeon).", "melt and quench of the insulator on the channel with PET-MAD, 10 runs (275 atoms): 744 to 1,250 s each on 16 vCPUs (AMD EPYC, Intel Xeon).", "r²SCAN relaxation of the stack in the DFT code, 10 runs (371 atoms): 296 to 880 s each on 16 vCPUs (Intel Xeon)."]}